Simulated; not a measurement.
{"formula": "Au2ZnAl", "space_group": "P4mm", "property": "electron–phonon coupling and superconductivity", "method": {"name": "An attempt at harmonic phonons and their coupling to the electrons by linear response in r²SCAN, without spin–orbit coupling", "program": "dft", "known_error": "In our tests, several metals that have been made had an imaginary phonon in PBEsol, and of the 48 that didn't, three had one in r²SCAN."}, "values": {"electron_phonon_coupling_lambda": null, "superconducting_temperature_K": null}, "structure": {"cell": {"a": 3.504, "c": 5.341}, "sites": [["Au", "1a", 0, 0, 0], ["Au", "1b", 0.5, 0.5, 0.3267], ["Zn", "1a", 0, 0, 0.5117], ["Al", "1b", 0.5, 0.5, 0.8123]], "relaxed_in": "r²SCAN", "starting_structure": "a calculated one from the Alexandria database"}, "ground_state": {"method": "r²SCAN", "program": "dft", "energy_above_hull_meV_per_atom": 11, "magnetic_order": "none"}, "notes_on_the_results": {"notes": ["No value is given. In r²SCAN it has an imaginary harmonic phonon, of 2.4i meV at q = (0.5, 0.5, 0) in the reciprocal axes of the cell that is given. The crystal may distort, or be held by its atoms' own motion, or the functional may be wrong. A mode this small can also come from too few k-points. Over the two modes of that frequency, Al has 46% of the atoms' mean square displacement, Au 37% and Zn 16%. That displacement is 100% in the plane of a and b. Of the mean square motion between Al and its nearest neighbours (Au), 1% is along the bonds and the rest across them. Spin–orbit coupling is left out, which may matter with Au."]}, "run_times": {"this_property": ["r²SCAN single point (4 atoms, 150 k-points): 6 s on 4 vCPUs (Intel Xeon).", "r²SCAN relaxation (4 atoms, 576 k-points, 4 steps): 16 s on 4 vCPUs (Intel Xeon).", "r²SCAN relaxation (4 atoms, 3,136 k-points, 5 steps): 18 s on 16 vCPUs (Intel Xeon).", "r²SCAN DFPT electron–phonon coupling with its ground state, Boltzmann resistivity and Eliashberg equations, completed despite an imaginary phonon (4 atoms, 256 k-points, 32-point q-mesh, 6,912-point fine k- and q-mesh): 8.1 min on 16 vCPUs (Intel Xeon).", "Together these used 2.3 vCPU-hours."]}}